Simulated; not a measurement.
{"material": "amorphous Y₀.₆Al₀.₄O₀.₉₁N₀.₃₉ on Si", "family": "amorphous insulators on silicon, germanium and other cubic channels", "design": {"channel": "Si", "host": "Y", "guest": "Al", "share": 0.4, "nitrogen": 0.3}, "what": "one periodic stack of amorphous Y₀.₆Al₀.₄O₀.₉₁N₀.₃₉ and Si(001), with two interfaces", "formula": "Al21Y32N25O58Si88", "method": "A stack is periodic, with two abrupt interfaces on Si(001), and has no native oxide, interlayer, hydrogen or fixed charge. The insulator has just enough extra anions to take the electrons of the faces' cut bonds. The insulator was melted and quenched between the faces by the learned potential PET-MAD, with every mass set to 25 u, under restraints that keep the channel whole, its back bonds free of anions, the anions apart and the film unpolarised. Then r²SCAN relaxed it for up to about eight steps at one k-point, with the channel's inner planes held, and lined up the two sides by the potentials at their atoms. The insulator's edges are medians over 6 cells of the glass alone, which PET-MAD quenched and r²SCAN relaxed. They are from PBE0 with 1/ε∞ of exact exchange, in one snapshot of PET-MAD's zero-point and 300 K vibrations. The channel's edges are HSE06's at r²SCAN's lattice, with the valence edge raised as spin–orbit coupling raises r²SCAN's. The code is our DFT code, but for the channel's lattice and spin–orbit shift and the glass's ε∞, which are VASP's.", "check_against_measurements": {"summary": "This method failed its check, against internal photoemission from one group on 12 channels and photoemission from seven groups on silicon. Between channels, a change in the insulator's conduction edge over the channel's valence edge was 0.68 eV off (root mean square), where 0.5 was allowed and predicting no change gives 0.70. A change of insulator was 0.69 eV off for electrons, against 0.64, and 0.87 for holes, against 0.92. Without silica, both were about twice as far off as predicting no change. Against internal photoemission, the conduction edges of insulators other than silica lay 0.5 eV too low on silicon, on average, and 0.5 eV too high on germanium. Barriers for holes were 0.7 eV too high on average, and Al₂O₃'s and HfO₂'s on silicon 0.9 to 2.3 eV too high. Nine of the alloy channels weren't compared, SiGe among them. The channel's gap, which the barrier for electrons subtracts, is unchecked, as are the density, the permittivity and the bonds.", "properties": {}}, "caveats": ["The potential feels no long-range field, and it sets where the ions near the interface end up, and so the interface's dipole. Melting eight pairs again in r²SCAN moved their mean barriers by up to 0.7 eV, and the standard errors leave that out.", "A stack has a gap if r²SCAN gives it over 0.3 eV at its one k-point. The others are averaged in, and the mean is unsound if they are the majority.", "By our own rule, a cell is partly crystallised if its cations' strongest Bragg peak is over half a perfect crystal's. Glassy ones have 0.15 to 0.4 of it, and some lie between.", "The hybrid's gaps of these glasses can miss those of real films by about 2 eV either way. Silica's is 9.9 eV against a measured 8.9 (Afanas'ev and Stesmans, 2000)."], "against_photoemission": "This very pair wasn't compared. In the check's Y₂O₃ on Si, the insulator's conduction edge over the channel's valence edge is 0.13 eV below the median of 2 series of measurements (whose values span 0.4 eV), and the barrier for holes is 0.14 eV below the median of 2 series of measurements (whose values span 0.8 eV). Nitrogen moves the valence edge, and this design may miss by another amount.", "this_stack": {"electron_barrier_ev": 0.969, "hole_barrier_ev": 2.2, "r2scan_gap_at_one_k_point_ev": 0.946}, "mean_of_all_stacks": {"electron_barrier_ev": 1.433, "hole_barrier_ev": 1.738, "percent_with_a_gap": 60.0}, "partly_crystallised": false, "strongest_bragg_peak_of_the_cations": 0.185, "mean_atom_of_the_channel_faces": {"bonds_to_insulator_anions": 2.0, "bonds_to_insulator_cations": 0.062, "bonds_along_the_face": 0.0, "share_with_under_four_bonds": 0.0}, "largest_force_left_ev_angstrom": 0.078, "quench_ps": 13.8, "structure_from_learned_potential": {"lattice_angstrom": [[10.88, 0.0, 0.0], [0.0, 10.88, 0.0], [0.0, 0.0, 31.765]], "sites_fractional": [["Si", 0.9623, 0.9974, 0.4395], ["Si", 0.2827, 0.2582, 0.4255], ["Si", 0.0457, 0.4867, 0.4352], ["Si", 0.2253, 0.7216, 0.4364], ["Si", 0.525, 0.0221, 0.4311], ["Si", 0.7167, 0.2441, 0.4234], ["Si", 0.4736, 0.481, 0.4346], ["Si", 0.7883, 0.7616, 0.4251], ["Si", 0.1402, 0.3673, 0.3834], ["Si", 0.3901, 0.1221, 0.3832], ["Si", 0.1212, 0.8818, 0.3955], ["Si", 0.3725, 0.6275, 0.39], ["Si", 0.6127, 0.3876, 0.3843], ["Si", 0.8724, 0.1308, 0.3876], ["Si", 0.6326, 0.8734, 0.388], ["Si", 0.8967, 0.6105, 0.3885], ["Si", 0.0016, 0.2503, 0.3435], ["Si", 0.2491, 0.9979, 0.3458], ["Si", 0.0057, 0.752, 0.3457], ["Si", 0.2546, 0.5042, 0.3427], ["Si", 0.5018, 0.2535, 0.3406], ["Si", 0.7515, 0.001, 0.3434], ["Si", 0.5005, 0.7509, 0.3454], ["Si", 0.7543, 0.5039, 0.344], ["Si", 0.125, 0.125, 0.2997], ["Si", 0.375, 0.375, 0.2997], ["Si", 0.125, 0.625, 0.2997], ["Si", 0.375, 0.875, 0.2997], ["Si", 0.625, 0.125, 0.2997], ["Si", 0.875, 0.375, 0.2997], ["Si", 0.625, 0.625, 0.2997], ["Si", 0.875, 0.875, 0.2997], ["Si", 0.0, 0.0, 0.2569], ["Si", 0.25, 0.25, 0.2569], ["Si", 0.0, 0.5, 0.2569], ["Si", 0.25, 0.75, 0.2569], ["Si", 0.5, 0.0, 0.2569], ["Si", 0.75, 0.25, 0.2569], ["Si", 0.5, 0.5, 0.2569], ["Si", 0.75, 0.75, 0.2569], ["Si", 0.125, 0.375, 0.2141], ["Si", 0.375, 0.125, 0.2141], ["Si", 0.125, 0.875, 0.2141], ["Si", 0.375, 0.625, 0.2141], ["Si", 0.625, 0.375, 0.2141], ["Si", 0.875, 0.125, 0.2141], ["Si", 0.625, 0.875, 0.2141], ["Si", 0.875, 0.625, 0.2141], ["Si", 0.0, 0.25, 0.1712], ["Si", 0.25, 0.0, 0.1712], ["Si", 0.0, 0.75, 0.1712], ["Si", 0.25, 0.5, 0.1712], ["Si", 0.5, 0.25, 0.1712], ["Si", 0.75, 0.0, 0.1712], ["Si", 0.5, 0.75, 0.1712], ["Si", 0.75, 0.5, 0.1712], ["Si", 0.125, 0.125, 0.1284], ["Si", 0.375, 0.375, 0.1284], ["Si", 0.125, 0.625, 0.1284], ["Si", 0.375, 0.875, 0.1284], ["Si", 0.625, 0.125, 0.1284], ["Si", 0.875, 0.375, 0.1284], ["Si", 0.625, 0.625, 0.1284], ["Si", 0.875, 0.875, 0.1284], ["Si", 0.9942, 0.0051, 0.0845], ["Si", 0.2468, 0.2511, 0.0862], ["Si", 0.0005, 0.5021, 0.0833], ["Si", 0.2504, 0.7462, 0.0852], ["Si", 0.5014, 0.0006, 0.086], ["Si", 0.749, 0.2527, 0.0869], ["Si", 0.4963, 0.5061, 0.0853], ["Si", 0.7493, 0.7558, 0.0829], ["Si", 0.1291, 0.374, 0.0404], ["Si", 0.3749, 0.1273, 0.0454], ["Si", 0.1246, 0.8763, 0.0459], ["Si", 0.3755, 0.6269, 0.0387], ["Si", 0.6293, 0.3843, 0.0461], ["Si", 0.8673, 0.1356, 0.0403], ["Si", 0.6241, 0.8882, 0.0385], ["Si", 0.877, 0.6312, 0.0399], ["Si", 0.9709, 0.2814, 0.9976], ["Si", 0.268, 0.9803, 0.0045], ["Si", 0.0144, 0.7541, 0.9983], ["Si", 0.2812, 0.4686, 0.9959], ["Si", 0.4975, 0.2642, 0.0067], ["Si", 0.7086, 0.0564, 0.9953], ["Si", 0.4784, 0.7788, 0.9974], ["Si", 0.7618, 0.4869, 0.9989], ["O", 0.1637, 0.1251, 0.8009], ["O", 0.1273, 0.2833, 0.5437], ["N", 0.9479, 0.7437, 0.7234], ["N", 0.3972, 0.1333, 0.5478], ["Al", 0.0845, 0.2735, 0.7963], ["N", 0.1495, 0.9644, 0.5615], ["Y", 0.9002, 0.6534, 0.5808], ["N", 0.8745, 0.3903, 0.9793], ["O", 0.5291, 0.716, 0.8393], ["O", 0.3189, 0.6491, 0.9037], ["Al", 0.5418, 0.3672, 0.8416], ["Y", 0.2537, 0.5464, 0.6118], ["N", 0.9993, 0.9026, 0.8078], ["N", 0.3769, 0.3663, 0.4488], ["Al", 0.3092, 0.3356, 0.8494], ["Y", 0.5997, 0.9034, 0.8322], ["Y", 0.3096, 0.0525, 0.8464], ["O", 0.093, 0.798, 0.6424], ["Y", 0.4864, 0.8538, 0.6188], ["N", 0.8655, 0.6328, 0.6483], ["O", 0.7636, 0.0285, 0.9478], ["O", 0.5971, 0.1637, 0.9801], ["Al", 0.4409, 0.3547, 0.6763], ["O", 0.2664, 0.8496, 0.841], ["N", 0.3994, 0.3636, 0.9783], ["Al", 0.5001, 0.0057, 0.5278], ["N", 0.8771, 0.863, 0.5566], ["Al", 0.1634, 0.6241, 0.9205], ["O", 0.5038, 0.8409, 0.5473], ["O", 0.1265, 0.6112, 0.4472], ["O", 0.6629, 0.0147, 0.5331], ["O", 0.4383, 0.0563, 0.7114], ["Al", 0.099, 0.8455, 0.8534], ["O", 0.6526, 0.6108, 0.7115], ["N", 0.0703, 0.6882, 0.876], ["O", 0.8771, 0.4901, 0.8774], ["O", 0.5303, 0.5405, 0.4791], ["Y", 0.3287, 0.3194, 0.5156], ["O", 0.4846, 0.995, 0.8847], ["N", 0.9094, 0.2759, 0.8052], ["N", 0.9792, 0.0748, 0.4891], ["Al", 0.8164, 0.4183, 0.9251], ["Y", 0.4947, 0.1756, 0.762], ["O", 0.8511, 0.2905, 0.6459], ["O", 0.7042, 0.2354, 0.5717], ["Y", 0.6393, 0.1473, 0.9033], ["O", 0.9123, 0.1257, 0.571], ["O", 0.2121, 0.4746, 0.9477], ["N", 0.3549, 0.2463, 0.6424], ["O", 0.8501, 0.4088, 0.7267], ["Al", 0.9107, 0.6478, 0.8616], ["Y", 0.7543, 0.4738, 0.6698], ["Al", 0.8521, 0.2813, 0.5889], ["O", 0.9807, 0.0747, 0.7412], ["O", 0.7929, 0.744, 0.8819], ["O", 0.6789, 0.8167, 0.6222], ["N", 0.536, 0.7267, 0.9501], ["Y", 0.7363, 0.5009, 0.5011], ["Y", 0.2264, 0.2468, 0.9493], ["O", 0.2887, 0.2221, 0.8883], ["O", 0.7976, 0.2807, 0.8952], ["N", 0.2169, 0.1811, 0.467], ["O", 0.8288, 0.988, 0.6675], ["Y", 0.76, 0.7815, 0.6838], ["Y", 0.5172, 0.2405, 0.5936], ["Al", 0.0184, 0.6712, 0.6734], ["Al", 0.4903, 0.6361, 0.7048], ["Al", 0.0969, 0.9996, 0.7726], ["O", 0.6396, 0.1248, 0.4454], ["N", 0.4513, 0.9764, 0.4741], ["O", 0.8632, 0.8814, 0.449], ["Al", 0.0725, 0.2312, 0.489], ["O", 0.5986, 0.334, 0.6622], ["N", 0.1111, 0.5263, 0.6834], ["N", 0.7033, 0.5276, 0.9496], ["O", 0.7095, 0.0683, 0.8449], ["O", 0.113, 0.6829, 0.9693], ["Al", 0.4082, 0.0886, 0.6582], ["N", 0.5656, 0.0654, 0.6331], ["O", 0.4075, 0.5206, 0.6742], ["O", 0.4105, 0.4682, 0.8519], ["N", 0.8751, 0.4174, 0.5565], ["O", 0.7453, 0.6837, 0.4666], ["N", 0.3726, 0.478, 0.5606], ["Al", 0.0344, 0.4286, 0.5386], ["Al", 0.988, 0.9865, 0.5452], ["Y", 0.0347, 0.3185, 0.6851], ["O", 0.1094, 0.9756, 0.8878], ["O", 0.0903, 0.554, 0.5691], ["O", 0.1883, 0.9323, 0.7335], ["Y", 0.0006, 0.551, 0.7568], ["O", 0.9248, 0.8412, 0.9689], ["Y", 0.7602, 0.9858, 0.5997], ["O", 0.2763, 0.766, 0.4827], ["Y", 0.2053, 0.1458, 0.5962], ["N", 0.3679, 0.882, 0.9821], ["O", 0.1696, 0.3695, 0.8293], ["Y", 0.2733, 0.4904, 0.7344], ["O", 0.7431, 0.8568, 0.7787], ["O", 0.4333, 0.2505, 0.8229], ["O", 0.5613, 0.3369, 0.8953], ["O", 0.3046, 0.9733, 0.6338], ["O", 0.753, 0.3152, 0.4679], ["O", 0.3104, 0.7375, 0.5945], ["N", 0.6808, 0.406, 0.8105], ["Y", 0.3767, 0.8782, 0.739], ["Y", 0.0358, 0.9739, 0.6833], ["Y", 0.7428, 0.7391, 0.9446], ["N", 0.4312, 0.6462, 0.759], ["Y", 0.4904, 0.5165, 0.9259], ["O", 0.024, 0.2168, 0.9541], ["Al", 0.2029, 0.8601, 0.6046], ["O", 0.4762, 0.786, 0.6847], ["O", 0.4146, 0.3343, 0.7308], ["O", 0.1092, 0.3497, 0.7472], ["Y", 0.3945, 0.8321, 0.9143], ["Y", 0.846, 0.064, 0.7953], ["O", 0.1768, 0.5982, 0.7804], ["N", 0.0271, 0.3991, 0.4795], ["Y", 0.7782, 0.1604, 0.5112], ["O", 0.4509, 0.9903, 0.7938], ["Al", 0.8255, 0.3593, 0.8469], ["Al", 0.7808, 0.3258, 0.7688], ["Y", 0.253, 0.987, 0.4935], ["Y", 0.319, 0.6517, 0.8266], ["Y", 0.6282, 0.6217, 0.7887], ["Al", 0.8998, 0.7942, 0.7773], ["O", 0.703, 0.189, 0.7488], ["O", 0.1901, 0.0523, 0.9676], ["O", 0.8778, 0.6464, 0.8047], ["O", 0.0868, 0.1476, 0.653], ["Y", 0.7099, 0.1556, 0.6778], ["Y", 0.4051, 0.6579, 0.5275], ["Y", 0.7099, 0.8129, 0.5193], ["Y", 0.996, 0.0148, 0.9393], ["O", 0.7186, 0.6362, 0.5489]]}, "structure_after_r2scan": {"lattice_angstrom": [[10.88, 0.0, 0.0], [0.0, 10.88, 0.0], [0.0, 0.0, 31.765]], "sites_fractional": [["Si", 0.9587, 0.9919, 0.4377], ["Si", 0.281, 0.2539, 0.4239], ["Si", 0.0443, 0.485, 0.4339], ["Si", 0.2225, 0.7208, 0.4345], ["Si", 0.5246, 0.0179, 0.4292], ["Si", 0.7169, 0.2422, 0.4211], ["Si", 0.4694, 0.4786, 0.4335], ["Si", 0.7866, 0.7532, 0.4252], ["Si", 0.1387, 0.3648, 0.3829], ["Si", 0.3901, 0.1186, 0.3822], ["Si", 0.1186, 0.88, 0.3946], ["Si", 0.3702, 0.6261, 0.3893], ["Si", 0.6109, 0.3873, 0.3839], ["Si", 0.8711, 0.1275, 0.3863], ["Si", 0.6318, 0.8675, 0.3882], ["Si", 0.8964, 0.6072, 0.3879], ["Si", 0.0005, 0.249, 0.3427], ["Si", 0.2478, 0.9966, 0.3451], ["Si", 0.0042, 0.7502, 0.3449], ["Si", 0.2529, 0.5023, 0.3423], ["Si", 0.5008, 0.2525, 0.3402], ["Si", 0.749, 0.9975, 0.3431], ["Si", 0.4989, 0.749, 0.3448], ["Si", 0.7532, 0.5025, 0.3436], ["Si", 0.125, 0.125, 0.2997], ["Si", 0.375, 0.375, 0.2997], ["Si", 0.125, 0.625, 0.2997], ["Si", 0.375, 0.875, 0.2997], ["Si", 0.625, 0.125, 0.2997], ["Si", 0.875, 0.375, 0.2997], ["Si", 0.625, 0.625, 0.2997], ["Si", 0.875, 0.875, 0.2997], ["Si", 0.0, 0.0, 0.2569], ["Si", 0.25, 0.25, 0.2569], ["Si", 0.0, 0.5, 0.2569], ["Si", 0.25, 0.75, 0.2569], ["Si", 0.5, 0.0, 0.2569], ["Si", 0.75, 0.25, 0.2569], ["Si", 0.5, 0.5, 0.2569], ["Si", 0.75, 0.75, 0.2569], ["Si", 0.125, 0.375, 0.2141], ["Si", 0.375, 0.125, 0.2141], ["Si", 0.125, 0.875, 0.2141], ["Si", 0.375, 0.625, 0.2141], ["Si", 0.625, 0.375, 0.2141], ["Si", 0.875, 0.125, 0.2141], ["Si", 0.625, 0.875, 0.2141], ["Si", 0.875, 0.625, 0.2141], ["Si", 0.0, 0.25, 0.1712], ["Si", 0.25, 0.0, 0.1712], ["Si", 0.0, 0.75, 0.1712], ["Si", 0.25, 0.5, 0.1712], ["Si", 0.5, 0.25, 0.1712], ["Si", 0.75, 0.0, 0.1712], ["Si", 0.5, 0.75, 0.1712], ["Si", 0.75, 0.5, 0.1712], ["Si", 0.125, 0.125, 0.1284], ["Si", 0.375, 0.375, 0.1284], ["Si", 0.125, 0.625, 0.1284], ["Si", 0.375, 0.875, 0.1284], ["Si", 0.625, 0.125, 0.1284], ["Si", 0.875, 0.375, 0.1284], ["Si", 0.625, 0.625, 0.1284], ["Si", 0.875, 0.875, 0.1284], ["Si", 0.994, 0.0037, 0.0843], ["Si", 0.2466, 0.2501, 0.0859], ["Si", 0.0003, 0.5009, 0.0833], ["Si", 0.2501, 0.7455, 0.0848], ["Si", 0.5008, 0.9999, 0.0855], ["Si", 0.7487, 0.2523, 0.0868], ["Si", 0.4964, 0.5046, 0.0852], ["Si", 0.7506, 0.755, 0.0825], ["Si", 0.1266, 0.3708, 0.0398], ["Si", 0.3714, 0.1242, 0.0445], ["Si", 0.1221, 0.8741, 0.0449], ["Si", 0.3741, 0.6228, 0.0379], ["Si", 0.6278, 0.3814, 0.0455], ["Si", 0.8651, 0.1327, 0.0401], ["Si", 0.6235, 0.8847, 0.0379], ["Si", 0.8753, 0.6272, 0.0389], ["Si", 0.9684, 0.2763, 0.9969], ["Si", 0.2666, 0.9753, 0.0031], ["Si", 0.0126, 0.7501, 0.9972], ["Si", 0.2799, 0.4626, 0.9951], ["Si", 0.496, 0.2601, 0.0064], ["Si", 0.7065, 0.0531, 0.9945], ["Si", 0.4785, 0.7731, 0.9967], ["Si", 0.7603, 0.4811, 0.9976], ["O", 0.1542, 0.1147, 0.7986], ["O", 0.1207, 0.2764, 0.5426], ["N", 0.9401, 0.7323, 0.7226], ["N", 0.3878, 0.1251, 0.5456], ["Al", 0.0759, 0.263, 0.7934], ["N", 0.1405, 0.9624, 0.5612], ["Y", 0.8976, 0.6439, 0.5792], ["N", 0.872, 0.3839, 0.9776], ["O", 0.523, 0.7061, 0.8365], ["O", 0.3133, 0.6431, 0.9014], ["Al", 0.5338, 0.3578, 0.8402], ["Y", 0.2504, 0.5427, 0.6107], ["N", 0.9903, 0.892, 0.8063], ["N", 0.3738, 0.3629, 0.4473], ["Al", 0.3009, 0.3274, 0.8474], ["Y", 0.5872, 0.8959, 0.831], ["Y", 0.2972, 0.0437, 0.8457], ["O", 0.0868, 0.7935, 0.6415], ["Y", 0.4791, 0.8452, 0.617], ["N", 0.8617, 0.6258, 0.6468], ["O", 0.7589, 0.0232, 0.9467], ["O", 0.5945, 0.16, 0.9792], ["Al", 0.4346, 0.3456, 0.6742], ["O", 0.256, 0.841, 0.8377], ["N", 0.3986, 0.359, 0.9775], ["Al", 0.4943, 0.9978, 0.5265], ["N", 0.8725, 0.8569, 0.5543], ["Al", 0.1588, 0.617, 0.9192], ["O", 0.496, 0.8341, 0.5454], ["O", 0.1255, 0.6093, 0.4459], ["O", 0.6549, 0.0094, 0.5342], ["O", 0.4404, 0.0469, 0.7085], ["Al", 0.0907, 0.8348, 0.852], ["O", 0.6444, 0.6041, 0.7085], ["N", 0.0633, 0.6775, 0.8746], ["O", 0.8679, 0.4804, 0.8752], ["O", 0.5227, 0.5384, 0.4783], ["Y", 0.3221, 0.3156, 0.5139], ["O", 0.474, 0.9857, 0.8828], ["N", 0.9017, 0.2677, 0.8028], ["N", 0.9758, 0.0694, 0.4869], ["Al", 0.8107, 0.4094, 0.9235], ["Y", 0.4877, 0.1662, 0.7609], ["O", 0.8354, 0.2853, 0.6402], ["O", 0.6882, 0.267, 0.5576], ["Y", 0.6343, 0.1397, 0.9022], ["O", 0.8883, 0.1258, 0.567], ["O", 0.2106, 0.4694, 0.9469], ["N", 0.3521, 0.2376, 0.6396], ["O", 0.8393, 0.3953, 0.7229], ["Al", 0.9031, 0.6379, 0.8604], ["Y", 0.7444, 0.4685, 0.6663], ["Al", 0.8361, 0.2848, 0.583], ["O", 0.9706, 0.0618, 0.7397], ["O", 0.7871, 0.7348, 0.881], ["O", 0.6701, 0.8075, 0.6223], ["N", 0.5322, 0.722, 0.9484], ["Y", 0.7235, 0.4858, 0.505], ["Y", 0.2257, 0.2399, 0.949], ["O", 0.2758, 0.2159, 0.8866], ["O", 0.7923, 0.271, 0.8936], ["N", 0.2129, 0.1766, 0.4651], ["O", 0.8242, 0.9806, 0.6661], ["Y", 0.7564, 0.7728, 0.6835], ["Y", 0.5129, 0.233, 0.5902], ["Al", 0.013, 0.6643, 0.6726], ["Al", 0.4815, 0.627, 0.7031], ["Al", 0.0876, 0.9882, 0.771], ["O", 0.6381, 0.1224, 0.4431], ["N", 0.4491, 0.975, 0.4722], ["O", 0.8591, 0.8763, 0.4478], ["Al", 0.068, 0.2272, 0.4871], ["O", 0.5918, 0.3265, 0.66], ["N", 0.1062, 0.5195, 0.682], ["N", 0.6995, 0.5206, 0.9485], ["O", 0.6985, 0.0607, 0.8425], ["O", 0.1119, 0.682, 0.9675], ["Al", 0.4067, 0.0821, 0.6559], ["N", 0.5645, 0.0609, 0.6294], ["O", 0.4007, 0.5106, 0.6723], ["O", 0.403, 0.4591, 0.8495], ["N", 0.8763, 0.4263, 0.556], ["O", 0.7464, 0.6729, 0.4668], ["N", 0.366, 0.4717, 0.5586], ["Al", 0.0342, 0.4259, 0.5373], ["Al", 0.9804, 0.9837, 0.5428], ["Y", 0.0207, 0.3166, 0.6821], ["O", 0.1029, 0.9662, 0.8858], ["O", 0.0913, 0.5507, 0.5679], ["O", 0.1808, 0.9269, 0.7313], ["Y", 0.994, 0.5395, 0.756], ["O", 0.9214, 0.8349, 0.9673], ["Y", 0.7569, 0.972, 0.5991], ["O", 0.2728, 0.7651, 0.481], ["Y", 0.2024, 0.1418, 0.595], ["N", 0.3676, 0.8764, 0.9823], ["O", 0.1651, 0.3605, 0.8243], ["Y", 0.2651, 0.4786, 0.7328], ["O", 0.7342, 0.8467, 0.7767], ["O", 0.4254, 0.2402, 0.8219], ["O", 0.5563, 0.3297, 0.8939], ["O", 0.3008, 0.968, 0.6322], ["O", 0.7561, 0.3113, 0.4655], ["O", 0.3034, 0.7335, 0.5927], ["N", 0.6729, 0.3945, 0.8085], ["Y", 0.3683, 0.871, 0.7364], ["Y", 0.0309, 0.9714, 0.6811], ["Y", 0.7392, 0.7324, 0.9438], ["N", 0.4244, 0.635, 0.7573], ["Y", 0.4876, 0.5107, 0.9253], ["O", 0.0238, 0.2092, 0.9542], ["Al", 0.1957, 0.8555, 0.6034], ["O", 0.4616, 0.7751, 0.6822], ["O", 0.4073, 0.3223, 0.7285], ["O", 0.0977, 0.3393, 0.7441], ["Y", 0.3861, 0.8255, 0.9147], ["Y", 0.8371, 0.0527, 0.7938], ["O", 0.17, 0.5892, 0.7782], ["N", 0.0311, 0.3968, 0.4784], ["Y", 0.7678, 0.1481, 0.5065], ["O", 0.4413, 0.9813, 0.7916], ["Al", 0.8169, 0.3491, 0.845], ["Al", 0.7726, 0.3153, 0.7665], ["Y", 0.2513, 0.9874, 0.4929], ["Y", 0.313, 0.6436, 0.8247], ["Y", 0.6208, 0.6128, 0.787], ["Al", 0.8912, 0.7833, 0.7761], ["O", 0.6952, 0.1784, 0.7468], ["O", 0.1929, 0.0425, 0.9641], ["O", 0.8703, 0.6363, 0.8034], ["O", 0.0778, 0.1464, 0.651], ["Y", 0.7036, 0.1496, 0.6759], ["Y", 0.398, 0.653, 0.5252], ["Y", 0.7046, 0.8039, 0.5181], ["Y", 0.9962, 0.008, 0.9391], ["O", 0.71, 0.6315, 0.5495]]}, "definitions": "The barrier for holes is the channel's valence edge less the insulator's, and that for electrons is the insulator's conduction edge less the channel's. By our own rule, the glass's valence edge passes over one filled level for every 20 anions, which in oxides usually puts it 0.2 to 0.7 eV under the highest, and with nitrogen can put it further. Its conduction edge passes over up to as many empty levels that are spread over fewer than ten atoms.", "run_times": ["r²SCAN and HSE06 on the channel's crystal in our DFT code (8 atoms): 26 s on 16 vCPUs (Intel Xeon).", "melt, quench and vibrations of the glass with PET-MAD, 6 runs (115 atoms): 888 to 2,512 s each on 4 vCPUs (AMD EPYC, Intel Xeon).", "r²SCAN relaxation of the glass in our DFT code, 6 runs (115 atoms): 103 to 400 s each on 16 vCPUs (AMD EPYC, Intel Xeon).", "levels of the glass in our DFT code, once with HSE06 and twice with dielectric-dependent PBE0, 6 runs (115 atoms): 204 to 385 s each on 16 vCPUs (AMD EPYC, Intel Xeon).", "melt and quench of the insulator on the channel with PET-MAD, 10 runs (224 atoms): 1,008 to 1,258 s each on 16 vCPUs (AMD EPYC).", "r²SCAN relaxation of the stack in our DFT code, 10 runs (224 atoms): 82 to 234 s each on 16 vCPUs (AMD EPYC, Intel Xeon)."]}